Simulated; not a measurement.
{"formula": "CeVO4", "space_group": "I4_1/amd", "property": "the elastic constants, and the bulk, shear and Young's moduli", "method": {"name": "small strains, starting from the crystal as relaxed in MS2", "program": "VASP 6.6.1", "run_in": "MS2", "as_run": ["VASP strained the relaxed crystal, in MS2."], "in_general": "The cell is strained slightly along each independent direction, its atoms are relaxed, and the elastic constants are read from the stresses, in the ground state's own method and magnetic order. The moduli are Hill's means for a dense polycrystal at 0 K. They say how a perfect crystal gives at first, and nothing of when it yields or breaks. Our DFT code, VASP or ABINIT gives the forces and stresses, and our own scripts fit the constants to them. Outside our DFT code they also relax the atoms, and they correct VASP's stress for its cutoff.", "caveats": ["The ground state's runs didn't search the filling of the open d or f shell, so a state of lower energy, perhaps with a gap, may have been missed.", "In our tests on magnetic metals, MS2's runs in VASP on one structure settled in states up to 0.17 eV per atom apart."]}, "notes": ["VASP strained the relaxed crystal, in MS2."], "caution": "Some of these results are doubtful; see the notes after them.", "structure": {"origin_choice": 2, "cell": {"a": 7.364, "c": 6.458}, "sites": [["Ce", "4a", 0, 0.75, 0.125], ["V", "4b", 0, 0.25, 0.375], ["O", "16h", 0, 0.0693, 0.2073]], "relaxed_in": "MS2", "starting_structure": "a measured one from the Crystallography Open Database"}, "values": {"bulk_modulus_in_GPa": 109, "shear_modulus_in_GPa": 38, "Young's_modulus_in_GPa": 102}, "notes_on_the_results": {"notes": ["Elastic constants in GPa (atoms relaxed under strains of about 2%, x along a and y in the plane of a and b): C₁₁ = 195, C₁₂ = 33.2, C₁₃ = 70.8, C₃₃ = 262, C₄₄ = 38.8, C₆₆ = 9.3.", "A polycrystal, by Hill's mean: bulk modulus 109 GPa, shear modulus 38.1 GPa, Young's modulus 102 GPa, Poisson's ratio 0.34. The crystal is so anisotropic that the mean is only a rough guide, since Reuss's and Voigt's bounds put the shear modulus between 27.1 and 49.2 GPa."]}, "run_times": {"this_calculation": ["The learned potential PET-OMat, finite-difference Hessian to precondition DFT's relaxation, 5 runs (12 atoms): 12 to 13 s each on 4 vCPUs (AMD EPYC), summing to 61 s.", "VASP, MS2 relaxation in a fixed cell for the elastic constants, 5 runs (12 atoms, 10×10×10 k-mesh, spin-polarised): from 20 min (2 steps) to 4.6 h (5 steps) on 32 vCPUs, summing to 11 h.", "Together these used 367 vCPU-hours."]}}